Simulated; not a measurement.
{"formula": "CrSiS3", "space_group": "R-3", "property": "band gap", "method": {"name": "HSE06, without phonons or spin–orbit coupling", "program": "dft", "known_error": "In our tests on 44 magnetic insulators of 3d metals, HSE06 missed the measured gap, mostly an edge of absorption, by 0.7 eV on average, and was usually too wide."}, "notes": ["HSE06's band edges were sought on its k-mesh, at points where the ground state's bands lie at or near their edges, and where its own levels pointed to a narrower gap. So a place that symmetry doesn't fix is usually taken from those bands, and is only rough.", "HSE06 can open a false gap in a magnetic chalcogenide, pnictide or intermetallic compound of V, Cr, Fe, Co or Ni that is really a metal, or make a real gap far too wide: in one of our tests three times the measured one.", "Coordinates of k are in the reciprocal axes of the conventional cell.", "The remaining notes are on the crystal's structure and ground state.", "r²SCAN+rVV10 can choose the wrong magnetic order, or give one to a crystal that really has none."], "values": {"band_gap_eV": 2.49, "gap_type": "indirect", "valence_top_at": "near k = (0.29, 0.25, 1.27)", "conduction_bottom_at": "near k = (0.17, 0.21, 1.37)", "least_direct_gap_eV": 2.53, "least_direct_gap_at": "near k = (0.2, 0.2, 1.3)"}, "structure": {"cell": {"a": 5.894, "c": 18.845}, "sites": [["Cr", "6c", 0, 0, 0.1663], ["Si", "6c", 0, 0, 0.4414], ["S", "18f", 0.0014, 0.356, 0.4179]], "relaxed_in": "r²SCAN+rVV10", "starting_structure": "a guess, made by putting other elements into another crystal's structure, and relaxing or resizing it with learned potentials"}, "ground_state": {"method": "r²SCAN+rVV10", "program": "dft", "energy_above_hull_meV_per_atom": 25, "band_gap_eV": 1.74, "magnetic_order": "antiferromagnetic"}, "notes_on_the_results": {"notes": ["At their nearest, the two edges' k-points lie 0.18 Å⁻¹ apart."]}, "run_times": {"this_property": ["HSE06 single point with band energies (10 atoms, 50 k-points, bands at 6 k-points, spin-polarised): 77 s on 16 vCPUs (AMD EPYC)."]}}